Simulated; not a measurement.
{"step": "HI* → H* + I*", "covered_by": "PF3*, 4 in the cell, or 3.6 a nm²", "face": "Mo(110)", "about": "Part of a network of reactions for the thermal atomic layer deposition of Mo on itself. The slab was cut from the crystal at rev-vdW-DF2's lattice (a = 3.149 Å), and is 6.7 Å thick, with its lowest 50% of atoms held. In rev-vdW-DF2's tests of this slab with Cl, CO and an adatom, a finer k-mesh than the energies' moved an energy of adsorption by up to 0.03 eV (1.5%), a wider cell (where the site was the same) by 0.02 eV (0.8%), and more held layers by 0.02 eV (0.9%), where the percentages are of those energies' mean size. ", "method": "Plane-wave PAW DFT in our DFT code. rev-vdW-DF2 made the structures and vibrations, from starts that learned potentials proposed, and r²SCAN+rVV10, optB88-vdW and RPBE are single points on those structures. optB88-vdW is close kin to rev-vdW-DF2, so their agreement shows little. RPBE has no dispersion, so it binds large fragments too weakly, to the slab and to each other. A star marks what is adsorbed. Energies are electronic, with no zero-point energy unless they say so. PET-MAD ran with D3 dispersion. The slab is Mo64, with its lowest 32 atoms held, in a cell of 1.12 nm² by 22.5 Å, with a dipole correction. Its k-mesh is 2×2 shifted for structures and 3×3 for energies, which are extrapolated from a Gaussian smearing of 0.2 eV. Each energy had a search for lower electronic states. rev-vdW-DF2's also tested for a magnet, and the other methods have spin only where it found one. In a bond or a structure the slab's atoms are marked (s) and the layer's (l), and z is from the slab's highest atom under the layer alone. Atoms count as bonded within 1.22 times the sum of their covalent radii plus 0.1 Å, and hollows of different stacking aren't told apart. Wavenumbers are with the slab held still, so by the reduced mass the stretch of a bond to one of its atoms is too low, by up to about half where that atom is much the lighter. The layer is held still too, so the stretch of a heavy atom's bond to one of its light atoms can be several times too low. The layer's copies are spectators, and whatever the equation names is added to them. Every structure has that same count, which stay whole on the slab but are arranged anew, and its energy is taken against the layer alone, as its own search arranged it, which needn't be the lowest way. What is added can squeeze the spectators into the rest of a small cell, which can cost more than on a wide face at this coverage. Only a metal atom that is added, bare or in a complex, may bond to spectators, and not if one of its ligands is their like. Any other bond to one counts as another species, and so as another step. Whether such a layer would form, or last at a process's temperature, isn't tested here. Each reactant and product is at its lowest found, in a cell of its own with the whole layer.", "the_layer_alone_in_rev-vdW-DF2": {"copies_by_their_bonds": {"P to 2 Mo": 4}}, "search": "The learned potential PET-MAD began 18 scans and 40 guesses with the bonds half made, tried tops in 112 further arrangements of the spectators, and refined the lowest. A further search put DFT's top on the clean face among the spectators. DFT tried only the lowest few paths, and a lower one may exist. Moves between sites, of the spectators too, are taken to be faster than the step.", "known_errors": ["Against 15 barriers of small molecules on Ru, Rh, Ir and NiAl, derived from measurements (three are those of functionals that match molecular beams, one of them RPBE), the mean absolute error was 0.41 eV (46% of the mean size) in rev-vdW-DF2, 0.50 (55%) in r²SCAN+rVV10, 0.35 (39%) in optB88-vdW and 0.16 (18%) in RPBE. On average rev-vdW-DF2 put the 7 from the gas 0.56 eV (77%) too low, the 5 splittings on the surface 0.29 eV (31%) too low and the 3 recombinations 0.28 eV (22%) too high. In rev-vdW-DF2, 29 differences between them of over 0.2 eV (0.87 on average) were 58% off, and 86% had the right sign. So rev-vdW-DF2 missed our pass mark (0.2 eV and 25%, with differences under 50% off and 85% right in sign). RPBE met it. Trends between faces are barely tested. No measured case had a halogen, a precursor or a large ligand, or was on Mo or a silicide.", "That check is of clean faces. Among spectators only two values were checked, water's binding among O on Ru and CO's barrier to burning among O on Rh (with 0.44 of a layer, against the measured 0.5), and the mean absolute error was 0.18 eV (20% of the mean size) in rev-vdW-DF2, 0.33 (37%) in r²SCAN+rVV10, 0.18 (21%) in optB88-vdW and 0.27 (30%) in RPBE. These are too few for a pass.", "A lower arrangement may exist. A fragment that is no step's reactant has seldom had such a start.", "Of 161 random states and tops on covered faces, a search twice as long from another seed found one lower by over 0.1 eV for 29 (18%), by 1.12 eV at most, and only a higher one for 25. It found one for 1 of the 2 that had none.", "In 14 random cases with no spin in the narrower cells, VASP's r²SCAN+rVV10 gave the saddles' heights over their two ends within 0.008 eV of this program's on average (1.0% of their mean size), and 0.04 eV at worst."], "outcome": "The top is a saddle that was converged on DFT's forces, with a negative curvature along its mode. DFT relaxations from its two sides gave the structures before and after it. Those could stop at 0.05 eV/Å, so either may be a shelf and no true minimum. The saddle's mode hardly changes the reacting I–H distance, so it's mainly another motion, such as a turn, a slide or an approach to the slab.", "top_above_the_reactants_eV": {"covered": {"rev-vdW-DF2": 0.06, "r²SCAN+rVV10": 0.13, "optB88-vdW": 0.04, "RPBE": -0.06, "range": "0.19 eV, of values near zero (0.09 eV without RPBE)"}}, "top_above_the_free_molecule_eV": {"covered": {"rev-vdW-DF2": -0.99, "r²SCAN+rVV10": -0.98, "optB88-vdW": -1.01, "RPBE": -0.4, "range": "0.61 eV, 72% of their mean size (0.03 eV without RPBE)", "signs": "agree"}, "clean": {"rev-vdW-DF2": -0.89, "r²SCAN+rVV10": -0.99, "optB88-vdW": -0.86, "RPBE": -0.27}}, "top_above_the_products_eV": {"covered": {"rev-vdW-DF2": 2.45, "r²SCAN+rVV10": 2.68, "optB88-vdW": 2.4, "RPBE": 2.36, "range": "0.32 eV, 13% of their mean size (0.28 eV without RPBE)"}, "clean": {"rev-vdW-DF2": 2.46, "r²SCAN+rVV10": 2.68, "optB88-vdW": 2.46, "RPBE": 2.41}}, "reaction_energy_eV": {"covered": {"rev-vdW-DF2": -2.39, "r²SCAN+rVV10": -2.55, "optB88-vdW": -2.36, "RPBE": -2.42, "range": "0.19 eV, 8% of their mean size (0.19 eV without RPBE)", "signs": "agree"}}, "rise_of_the_top_from_the_clean_face_eV": {"rev-vdW-DF2": -0.1, "r²SCAN+rVV10": 0.01, "optB88-vdW": -0.15, "RPBE": -0.13, "range": "0.16 eV, of values near zero (0.16 eV without RPBE)", "signs": "too near zero to tell"}, "rates": {"about": "By transition-state theory, at kT/h over the highest in free energy of the top and the two sides, with no tunnelling, diffusion or count of equivalent paths. Where two fragments meet, a constant is per site, and is to be multiplied by both coverages. The adsorbate's atoms vibrate harmonically on a rigid slab, with imaginary modes and those under 50 cm⁻¹ raised to that, which understates the entropy of what is loosely bound. They leave out the layer's own vibrations and the entropy of its arrangements.", "°C": [200, 300, 400], "forward": {"rev-vdW-DF2_zero_point_change_to_the_top_eV": -0.03, "rev-vdW-DF2_prefactor_over_the_top_at_300_°C_per_s": "2.7e+12", "log10_rate_constant_per_s": {"rev-vdW-DF2": [12.1, 12.2, 12.2], "r²SCAN+rVV10": [11.3, 11.5, 11.7], "optB88-vdW": [12.3, 12.3, 12.4], "RPBE": [13.0, 13.1, 13.1], "range": [1.7, 1.6, 1.4], "range_without_RPBE": [1.0, 0.8, 0.7]}}, "backward": {"rev-vdW-DF2_zero_point_change_to_the_top_eV": -0.05, "rev-vdW-DF2_prefactor_over_the_top_at_300_°C_per_s": "9.7e+12", "log10_rate_constant_per_s": {"rev-vdW-DF2": [-12.6, -8.1, -4.9], "r²SCAN+rVV10": [-15.1, -10.2, -6.7], "optB88-vdW": [-12.1, -7.7, -4.6], "RPBE": [-12.1, -7.5, -4.3], "range": [3.0, 2.7, 2.4], "range_without_RPBE": [3.0, 2.5, 2.1]}}, "from_the_gas": {"about": "Of an ideal gas that is trapped at every collision, and then either leaves or takes this step, on 15 sites a nm². It assumes a free way to where the path begins, which may be a ready hole in the layer, so the real chance may be orders of magnitude lower.", "collisions_per_site_and_s_at_10_Pa": [7100.0, 6500.0, 6000.0], "log10_chance_per_collision_if_the_way_in_is_free": {"rev-vdW-DF2": [0.0, 0.0, 0.0], "r²SCAN+rVV10": [0.0, 0.0, 0.0], "optB88-vdW": [0.0, 0.0, 0.0], "RPBE": [0.0, -0.1, -0.2], "range": [0.0, 0.1, 0.2], "range_without_RPBE": [0.0, 0.0, 0.0]}}}, "in_rev-vdW-DF2": {"apart": {"HI*": "I to 2 Mo", "H*": "H to 3 Mo", "I*": "I to 3 Mo"}, "along_the_path": {"before": {"eV_against_the_top_on_the_structures_mesh": -0.04, "parting_I1–H2_Å": 1.69, "bonded": "I to 2 Mo"}, "top": {"eV_against_the_top_on_the_structures_mesh": 0.0, "parting_I1–H2_Å": 1.71, "bonded": "I to 2 Mo"}, "after": {"eV_against_the_top_on_the_structures_mesh": -2.19, "parting_I1–H2_Å": 3.22, "bonded": "I to 3 Mo; H to 3 Mo"}}, "at_the_top": {"bonds_to_the_slab_Å": {"I1–Mo(s)": [2.8, 2.86]}, "own_bonds_Å": {"I1–H2": 1.71}, "bader_charge_e": 0.05, "bader_charges_e": {"I1": 0.1, "H2": -0.05}, "work_function_eV": {"the_layer_alone": 5.43, "with_it": 5.25}, "wavenumbers_cm-1": "134i 65 92 171 399 1619", "to_the_nearest_spectators_Å": ["I1–F(l) 3.52", "I1–F(l) 3.59", "I1–F(l) 3.70"], "structure_Å": "I1 0.00 0.00 2.44; H2 1.58 0.63 2.66; Mo(s) 0.32 -1.45 0.00; Mo(s) -0.64 1.18 -0.02; F(l) -2.07 -2.75 3.17; F(l) 3.34 -0.86 3.42; F(l) -3.54 0.45 3.39"}}, "notes": ["On the clean face, the saddle's mode hardly changes the reacting I–H distance, so it's mainly another motion, such as a turn, a slide or an approach to the slab.", "Where a top lies below the reactants or the products, the barrier is only the rise to the higher of those."], "doubts": ["The barrier to getting through the layer from the gas has no estimate here, and may be what limits this step."], "run_times": ["a search for a fragment's layers with the learned potential PET-MAD (100 atoms): 1,724 s on 16 vCPUs (AMD EPYC).", "anneals by molecular dynamics, and relaxations with a learned potential, and not DFT (80 atoms): 136 s on one shared H100.", "relaxations with a learned potential, and not DFT (80 atoms): 2 s on one shared H100.", "rev-vdW-DF2 relaxation of a slab in our DFT code, 4 runs (80 atoms): 126 to 213 s each on 16 vCPUs (AMD EPYC).", "rev-vdW-DF2 single point on a slab in our DFT code, with a search for lower electronic states, 3 runs (80 to 82 atoms): 33 to 728 s each on 16 vCPUs (AMD EPYC, Intel Xeon).", "a search for a fragment's poses with the learned potential PET-MAD (66 atoms): 102 s on 16 vCPUs (AMD EPYC).", "a search for a step's saddles with the learned potential PET-MAD, 3 runs (66 to 82 atoms): 617 to 2,004 s each on 16 vCPUs (AMD EPYC).", "a search for a fragment's poses among spectators with the learned potential PET-MAD (82 atoms): 589 s on 16 vCPUs (Intel Xeon).", "rev-vdW-DF2 search for a saddle and its ends in our DFT code, with the learned potential PET-MAD choosing the steps (82 atoms): 1,020 s on 16 vCPUs (AMD EPYC).", "r²SCAN+rVV10 single point on a slab in our DFT code, with a search for lower electronic states, 2 runs (80 to 82 atoms): 118 to 217 s each on 16 vCPUs (AMD EPYC).", "optB88-vdW single point on a slab in our DFT code, with a search for lower electronic states, 2 runs (80 to 82 atoms): 39 to 87 s each on 16 vCPUs (AMD EPYC, Intel Xeon).", "RPBE single point on a slab in our DFT code, with a search for lower electronic states, 2 runs (80 to 82 atoms): 34 to 48 s each on 16 vCPUs (AMD EPYC).", "rev-vdW-DF2 force constants of an adsorbate by finite differences in our DFT code (82 atoms): 153 s on 16 vCPUs (AMD EPYC)."]}